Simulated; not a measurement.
{"material": "amorphous Sc₅₀Y₅₀ oxide", "nominal_atomic_percent": {"O": 60.0, "Sc": 20.0, "Y": 20.0}, "how_its_cells_were_made": "The learned potential PET-MAD-S 1.6 cooled 6 melts of about 100 atoms (starting temperature 3700 to 4300 K) at 81 to 280 K/ps, with its pressure corrected to DFT's, to 45% of their starting temperature, and then to 300 K in a few ps. VASP, in r²SCAN+rVV10 without spin, then relaxed each glass's atoms and volume at 0 K. Springs kept the hot anions from pairing. So fast a quench leaves more disorder than a real glass has, and the composition may really crystallise or unmix.", "remarks": ["Some of these results are doubtful; see the notes after them."], "cell": "Number 2 of 5. One cell's values scatter about the glass's.", "atoms_in_the_cell": {"O": 60, "Sc": 20, "Y": 20}, "structure": {"method": "A learned potential's quench, last relaxed in r²SCAN+rVV10 by our DFT code.", "cubic_cell_side_angstrom": 10.956, "positions_angstrom": {"O": [[10.26, 0.17, 2.69], [9.63, 4.39, 9.41], [7.43, 9.55, 5.36], [9.55, 4.53, 5.78], [8.87, 7.21, 5.23], [4.66, 0.04, 5.42], [6.82, 4.09, 9.54], [8.19, 10.61, 9.98], [2.35, 9.55, 0.33], [3.03, 5.58, 3.98], [7.96, 2.28, 0.44], [5.49, 7.2, 9.88], [2.07, 3.23, 3.09], [4.48, 7.76, 6.55], [10.94, 2.58, 1.26], [8.11, 8.33, 8.16], [2.49, 2.12, 6.14], [1.77, 4.89, 7.13], [10.8, 6.84, 7.51], [5.01, 2.33, 8.19], [8.72, 0.95, 5.55], [5.63, 0.52, 0.03], [2.64, 8.39, 2.77], [1.35, 3.62, 9.7], [8.25, 7.6, 2.69], [5.38, 8.59, 3.89], [10.7, 9.72, 8.28], [10.78, 2.19, 4.43], [5.02, 8.95, 0.91], [7.1, 5.95, 7.31], [1.81, 7.61, 5.34], [4.95, 3.19, 3.37], [2.23, 0.85, 1.45], [4.77, 0.49, 2.74], [0.14, 0.96, 10.1], [2.69, 1.11, 9.21], [9.86, 6.98, 10.15], [2.17, 9.97, 6.94], [10.36, 9.39, 0.48], [0.16, 5.25, 3.72], [4.54, 6.01, 1.37], [10.52, 9.73, 5.58], [8.69, 1.74, 8.26], [2.25, 7.41, 9.41], [4.15, 9.51, 9.11], [6.61, 5.88, 4.12], [4.67, 4.3, 6.02], [7.03, 3.23, 6.31], [7.08, 5.56, 0.62], [7.71, 8.25, 0.1], [7.54, 0.34, 2.84], [9.65, 5.31, 1.5], [1.81, 5.82, 1.42], [1.93, 0.12, 4.08], [4.52, 3.37, 0.71], [10.84, 8.01, 2.79], [6.36, 10.78, 8.2], [7.85, 3.29, 3.43], [0.01, 2.49, 7.12], [4.23, 5.1, 8.73]], "Sc": [[4.1, 7.6, 8.57], [9.42, 8.95, 9.65], [9.11, 6.17, 6.82], [0.58, 8.51, 6.73], [1.49, 6.84, 3.47], [0.9, 1.61, 2.82], [6.25, 9.55, 10.15], [5.9, 4.22, 7.65], [8.91, 1.57, 3.7], [4.04, 10.69, 1.0], [6.1, 10.43, 4.05], [10.44, 2.58, 8.99], [9.55, 7.5, 1.15], [3.63, 4.49, 2.37], [0.46, 4.46, 1.91], [1.72, 1.96, 10.81], [6.21, 4.02, 4.67], [5.22, 4.92, 10.63], [8.48, 4.2, 0.15], [8.89, 2.69, 6.48]], "Y": [[1.71, 10.06, 9.3], [3.15, 7.54, 0.63], [4.31, 0.25, 7.65], [3.32, 9.19, 4.82], [3.31, 5.94, 6.04], [1.04, 9.74, 2.05], [0.74, 0.64, 5.99], [2.94, 3.24, 8.08], [8.31, 10.44, 7.27], [0.77, 3.92, 5.39], [8.84, 5.53, 3.66], [9.2, 9.15, 4.0], [6.26, 7.36, 1.87], [0.65, 5.78, 9.19], [7.55, 6.59, 9.48], [6.8, 1.69, 9.42], [3.61, 1.7, 4.31], [6.13, 2.03, 1.81], [6.55, 7.54, 5.61], [9.43, 0.54, 0.59]]}}, "density": {"method": "The volume that VASP's r²SCAN+rVV10 gave after the learned potential's quench.", "known_error": "It was 4% from the measured density (root mean square) in 45 oxide glasses and dense films.", "g_per_cm3": 4.59}, "thermal_conductivity": {"method": "Calculated by the harmonic theory of Allen and Feldman, in r²SCAN+rVV10 without spin, by our plane-wave PAW DFT code. That relaxed the cell's atoms again at its volume, to 0.003 eV/Å, and found its force constants by perturbation theory, at 500 eV and Γ. They were interpolated to 4×4×4 wavevectors, with the long-ranged forces of the Born charges. A mode's diffusivity sums its couplings to the others by the heat flux, and we gave that sum's delta function a Gaussian's standard deviation of 1.1 meV, which is four spacings of the lower half of the modes. The modes have Bose–Einstein statistics, and the structure is frozen at every temperature. Anharmonicity, the long free paths of sound waves, any electrons' heat and a film's interfaces are left out.", "known_error": "It usually reads low, and it failed its check on films. For about 55 bulk oxide glasses at room temperature, it gave a median 0.8 of the measured value, and 0.65 to 1.1 for eight in ten. About a quarter of those were measured as diffusivities, which we multiplied by our own heat capacities. For 19 oxide and nitride films the median was 0.8 too, but that range was 0.5 to 1.6, and it predicted the changes between one laboratory's films no better than assuming none. In–Zn and In–Ga–Zn oxides read 0.45 to 0.75, and no oxide of Hf or Zr could be checked. Other temperatures are nearly unchecked, and the cold values can be much lower still, as Si₃N₄'s was at 100 K.", "cautions": ["Some of these results are doubtful; see the notes after them."], "at_300_k_w_per_m_k": 1.09, "along_x_y_and_z_at_300_k_w_per_m_k": [1.09, 1.07, 1.11], "by_temperature_w_per_m_k": {"100 K": 0.559, "150 K": 0.776, "200 K": 0.923, "250 K": 1.02, "300 K": 1.09, "400 K": 1.17, "500 K": 1.21, "600 K": 1.23}, "notes_on_the_results": {"cautions": ["In this cell, some interpolated modes away from Γ are imaginary, and are left out.", "In this cell, halving or doubling the Gaussian changes the value at 100 K by 10%."]}}, "dielectric_response": {"method": "Perturbation theory in r²SCAN+rVV10 by our DFT code, on a shifted 2×2×2 mesh, with the ions' part from the harmonic modes at Γ. One soft mode can dominate that part in a cell.", "known_error": "These weren't themselves checked against measurements. In 356 oxide cells both constants were a median 2% above those of a method in VASP, whose static constant erred by about 25% against measured oxides. That one was 1.6 to 1.8 times too high for five of nine films with much La or Zr, and only 0.4 to 0.6 of the four highest measured constants, those of Nb₂O₅, SrTa₂O₆, LaLuO₃ and a bismuth borate.", "electronic_dielectric_constant": 4.14, "static_dielectric_constant": 27.9, "mean_born_charges_e": {"O": -2.45, "Sc": 3.57, "Y": 3.79}}, "notes_on_the_results": {"remarks": ["2 of the 6 melts showed Bragg peaks at first, and ended amorphous only when cooled again, faster.", "1 of the 6 melts ended with crystallites or stacked layers, and is left out."]}, "run_times": ["r²SCAN+rVV10 relaxation, perturbation theory with a field and Allen–Feldman sums in our DFT code (100 atoms): 594 s on 16 vCPUs (AMD EPYC)."]}